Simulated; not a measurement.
{"series": "Crystals of M(C11H19O4)2(OtBu)2 (C11H19O4 is CC(C)(C)OC(=O)C=C([O-])OC(C)(C)C; OtBu is CC(C)(C)[O-])", "what_changes": "the metal M, or the crystal's form", "about": "These values are gathered from the members' own records, and the series may have further members that aren't given here. A pair of members is compared in the methods that have both. The methods disagree on it if two put it in opposite orders, each by more than any stated margin, and it's otherwise too close to tell if one is within that margin. Signs are counted likewise. A percentage is null where the mean size is within the margin. Agreement between methods doesn't show that they're right.", "quantities": [{"quantity": "the static energy of sublimation, in kJ/mol", "methods_and_checks": ["Plane-wave PAW DFT in VASP 6.6.1, at 520 eV, without spin–orbit coupling. rev-vdW-DF2 relaxed the crystal, with its cell and in its starting symmetry unless a mode at Γ proved clearly unstable, and the free molecule. r²SCAN-D4, r²SCAN+rVV10 and, in all but the dearest crystals, PBE0-D4 are single points on those structures. The compound is taken to stay this crystal and to evaporate whole: melting, other crystal forms, the loss of a ligand and decomposition weren't calculated, so a value doesn't show that it can be sublimed. In a check against measurements, rev-vdW-DF2 met our marks for enthalpies and temperatures, but missed our mark for changes between like compounds. They're mostly halides, carbonyls, cyclopentadienyls and β-diketonates, with no amide or alkoxide. Some vibrations, single points and gases' shapes were redone after its first scores. On 69 measured crystals the enthalpy's mean error was 13% in rev-vdW-DF2, 13% in r²SCAN-D4, 19% in r²SCAN+rVV10 and 11% in PBE0-D4, with biases of +8%, +3%, +17% and +3%. Part of that is the measurements', as two of one compound differ by 13% on average, in the 39 that have several. In rev-vdW-DF2 the change between 92 like pairs was off by 14 kJ/mol (81% of its mean size), with the right sign in 40 of the 53 changes of 10 kJ/mol or more. On 29, the kelvins at which a measured pressure is reached were off by 8%, 12%, 8% and 12%, in that order of methods, and the pressures by a mean 1.0, 1.6, 1.0 and 1.7 powers of ten. For the 16 metal-organics, hypothetical packings included, log10 of the calculated pressure over the measured one averaged +1.2, +1.9, +0.1 and +2.4, and 9 M(acac)3's entropies of sublimation were 12 to 20% too high, which r²SCAN+rVV10's high enthalpies offset. Hypothetical packings were off by 24% in 25 enthalpies and 15% in 6 temperatures, in rev-vdW-DF2. The worst temperature, ZrBr4's, was off by -44%."], "members": [{"member": "Zr(C11H19O4)2(OtBu)2 in P-1, COD 7000239", "rev-vdW-DF2": 158.5, "r²SCAN-D4": 138.2, "r²SCAN+rVV10": 163.2, "PBE0-D4": 133.5}, {"member": "Hf(C11H19O4)2(OtBu)2 in P-1, hypothetical, packed as its analogue in COD 7000239", "rev-vdW-DF2": 158.5, "r²SCAN-D4": 136.5, "r²SCAN+rVV10": 163.4, "PBE0-D4": 131.3}], "agreement": {"margin": 2.0, "all methods": {"on_each_member's_sign": {"agree": 2, "disagree": 0}, "on_each_pair's_order": {"agree": 0, "disagree": 0, "too_close_to_tell": 1}}, "r²SCAN-D4 against rev-vdW-DF2": {"on_each_member's_sign": {"agree": 2, "disagree": 0}, "on_each_pair's_order": {"agree": 0, "disagree": 0, "too_close_to_tell": 1}, "mean_difference": -21.2, "mean_absolute_difference_as_percent_of_the_mean_size": 13.3, "mean_absolute_difference_in_changes_between_members_as_percent_of_their_mean_size": null}, "r²SCAN+rVV10 against rev-vdW-DF2": {"on_each_member's_sign": {"agree": 2, "disagree": 0}, "on_each_pair's_order": {"agree": 0, "disagree": 0, "too_close_to_tell": 1}, "mean_difference": 4.8, "mean_absolute_difference_as_percent_of_the_mean_size": 3.0, "mean_absolute_difference_in_changes_between_members_as_percent_of_their_mean_size": null}, "PBE0-D4 against rev-vdW-DF2": {"on_each_member's_sign": {"agree": 2, "disagree": 0}, "on_each_pair's_order": {"agree": 0, "disagree": 0, "too_close_to_tell": 1}, "mean_difference": -26.1, "mean_absolute_difference_as_percent_of_the_mean_size": 16.5, "mean_absolute_difference_in_changes_between_members_as_percent_of_their_mean_size": null}}}]}